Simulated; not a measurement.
{"formula": "SrB4S7", "space_group": "Pmn2_1", "property": "lattice thermal conductivity", "of": {"temperature_K": 300}, "method": {"name": "the phonons' Boltzmann equation with three-phonon, four-phonon and isotope scattering, and wave-like tunnelling between branches, on forces from r²SCAN", "program": "The DFT code, phono3py 4.13 and FourPhonon 1.3, with our own scripts for the force constants", "known_error": "In our test of r²SCAN near 300 K on 44 crystals that are bonded in three dimensions, it lay typically 13% above single crystals' measured values and 50% above polycrystals', and one in ten was off by a factor of 2."}, "notes": ["The crystal is taken as perfectly ordered, and any mixing of its elements on one kind of site, as in a solid solution, would usually lower the conductivity, and greatly if their masses differ widely.", "The conductivity is a mean over directions, for the perfect lattice as it is at 0 K, whether or not that survives to this temperature.", "The force constants were fitted to the forces in 70 randomly displaced supercells, with Born charges found by perturbation theory with r²SCAN.", "The strongest bonds set the cubic forces' share, which says little of a loosely held atom.", "The carriers' medians are weighted by the heat that each mode carries, and that of the free path needn't be the product of the other two. These medians follow whichever modes still carry the heat, so more scattering can raise them.", "Branches are counted from the lowest at each wavevector.", "The phonons' mesh has 243 wavevectors, and a listed mode's share of the heat is that of all its equivalent wavevectors together. The modes nearest Γ also stand for the longer waves that the mesh misses, so their shares, and those of the lowest frequencies, depend on the mesh.", "Tunnelling between branches is in the conductivity, and is left out of the shares of the heat and of the medians.", "An element's sites are numbered in the order in which the structure lists them.", "Wavevectors q are in the reciprocal axes of the conventional cell.", "The remaining notes are on the crystal's structure and ground state.", "The gap in r²SCAN is typically 20 to 30% too narrow, by our tests."], "structure": {"cell": {"a": 13.227, "b": 5.511, "c": 5.321}, "sites": [["Sr", "2a", 0, 0.1918, 0], ["B", "4b", 0.1232, 0.6716, 0.4073], ["B", "4b", 0.248, 0.1755, 0.4263], ["S", "2a", 0, 0.8172, 0.5263], ["S", "4b", 0.1252, 0.337, 0.5013], ["S", "4b", 0.1259, 0.7137, 0.0487], ["S", "4b", 0.2392, 0.8418, 0.549]], "relaxed_in": "r²SCAN", "starting_structure": "a calculated one from the Alexandria database"}, "values": {"conductivity_W_per_m_K": 4.5, "conductivity_by_axis_W_per_m_K": {"a": 3.0, "b": 4.9, "c": 5.5}, "isotopically_pure_conductivity_W_per_m_K": 4.6, "conductivity_in_100_nm_grains_W_per_m_K": 3.1, "conductivity_by_axis_within_one_100_nm_grain_W_per_m_K": {"a": 1.9, "b": 3.5, "c": 4.0}, "frequency_below_which_heat_is_carried_in_100_nm_grains_cm-1": {"50%": 132, "90%": 333}, "percent_of_heat_by_the_lowest_three_branches_in_100_nm_grains": 29, "lattice_thermal_diffusivity_mm2_per_s": 2.3, "isochoric_heat_capacity_MJ_per_m3_K": 1.9, "heat_carriers": {"median_free_path_nm": 13, "median_speed_km_per_s": 2.9, "median_lifetime_ps": 6.2, "percent_of_heat_capacity_that_carries_half_the_heat": 1.1}, "frequency_below_which_heat_is_carried_cm-1": {"50%": 70, "90%": 320}, "percent_of_heat_by_frequency_cm-1": {"0 to 50": 38, "50 to 100": 16, "100 to 150": 13, "150 to 200": 6, "200 to 250": 5, "250 to 300": 8, "300 to 350": 10, "over 350": 5}, "percent_of_heat_by_branch": {"1": 21, "2": 15, "3": 12, "4": 1, "5": 4, "6": 1, "7 to 72": 47}, "modes_that_carry_the_most_heat": [{"branch": 1, "at": "q = (0, 0, 1/9)", "equivalent_wavevectors": 2, "frequency_cm-1": 26, "speed_km_per_s": 3.6, "lifetime_ps": 86, "percent_of_heat": 3.9}, {"branch": 3, "at": "q = (0, 1/9, 0)", "equivalent_wavevectors": 2, "frequency_cm-1": 46, "speed_km_per_s": 6.2, "lifetime_ps": 30, "percent_of_heat": 3.9}, {"branch": 1, "at": "q = (0, 1/9, 0)", "equivalent_wavevectors": 2, "frequency_cm-1": 26, "speed_km_per_s": 3.7, "lifetime_ps": 68, "percent_of_heat": 3.2}, {"branch": 3, "at": "q = (1/3, 0, 0)", "equivalent_wavevectors": 2, "frequency_cm-1": 51, "speed_km_per_s": 5.0, "lifetime_ps": 26, "percent_of_heat": 3.1}, {"branch": 2, "at": "q = (0, 0, 1/9)", "equivalent_wavevectors": 2, "frequency_cm-1": 29, "speed_km_per_s": 4.0, "lifetime_ps": 48, "percent_of_heat": 2.8}, {"branch": 3, "at": "q = (0, 0, 1/9)", "equivalent_wavevectors": 2, "frequency_cm-1": 50, "speed_km_per_s": 6.2, "lifetime_ps": 19, "percent_of_heat": 2.7}, {"branch": 1, "at": "q = (1/3, 1/9, 0)", "equivalent_wavevectors": 4, "frequency_cm-1": 40, "speed_km_per_s": 3.3, "lifetime_ps": 32, "percent_of_heat": 2.5}, {"branch": 1, "at": "q = (1/3, 1/9, 1/9)", "equivalent_wavevectors": 8, "frequency_cm-1": 46, "speed_km_per_s": 3.0, "lifetime_ps": 23, "percent_of_heat": 2.4}], "heat_capacity_weighted_anharmonic_linewidth_percent_of_frequency": 1.1, "cubic_forces_at_classical_thermal_displacements_percent_of_harmonic": 13, "four_phonon_percent_of_heat_carrying_phonons_scattering": 7, "tunnelling_percent_of_conductivity": 6}, "ground_state": {"method": "r²SCAN", "program": "dft", "energy_above_hull_meV_per_atom": 15, "magnetic_order": "none"}, "notes_on_the_results": {"notes": ["The conductivity would be 8% higher without four-phonon scattering, and 1% lower in the relaxation-time approximation.", "Our own correction for the longest sound waves, which phono3py's mesh samples poorly, gives 15% of the conductivity.", "The grains' walls are taken to scatter every phonon. The conductivity in grains includes 0.28 W/(m K) of tunnelling, which was calculated again with the walls' scattering added to the modes' widths. The values by axis within one grain include tunnelling.", "Tunnelling isn't calculated again for the mean values without four-phonon scattering and with one isotope of each element, but is held at 0.28 W/(m K).", "By the fitted force constants, the lowest optical mode at Γ is 65 cm⁻¹, moving the atoms mostly along c, with 89% of its kinetic energy on Sr and 10% on S; and the lowest mode of the waves that double the cell, at q = (1/2, 0, 0), is 49 cm⁻¹, with 55% of its kinetic energy on Sr and 38% on S (13% on S3 and 12% on S2). A mode can be low because its atoms are heavy, so these shares needn't show which atom is held most loosely.", "A separate calculation of its harmonic spectrum, by frozen waves, found no imaginary mode at its own wavevectors."]}, "run_times": {"this_property": ["Drawing of randomly displaced supercells: 2 s on 4 vCPUs (AMD EPYC).", "r²SCAN single point, 74 runs: from 9 s (72 atoms, 6 k-points) to 57 s (120 atoms, 20 k-points) on 16 vCPUs (AMD EPYC), summing to 23 min.", "r²SCAN DFPT permittivity and Born charges with their ground state (24 atoms, 24 k-points, further k-points of its own for the field's response): 28 s on 16 vCPUs (AMD EPYC).", "phono3py and FourPhonon, phonon Boltzmann transport with three-phonon scattering and randomly sampled four-phonon processes, after a fit of force constants to given forces (24 atoms, 243 three-phonon q-points): 8.3 min on 16 vCPUs (AMD EPYC).", "Together these used 8.5 vCPU-hours."]}}